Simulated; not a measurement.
{"formula": "CdSiAs2", "space_group": "I-42d", "property": "the electronic and static permittivities, Born charges and optical vibrations at Γ", "method": {"name": "the dielectric response, starting from the crystal as relaxed in revPBE+D3", "program": "our DFT code", "run_in": "revPBE+D3", "as_run": ["Our DFT code calculated the response to a field and the vibrations at Γ by perturbation theory in revPBE+D3, for the relaxed crystal. The k-mesh may be coarse for the vibrations. It wasn't refined further, since a small error in their forces would change the static permittivity by under 4%."], "by_quantity": ["birefringence: revPBE+D3, of the electrons alone, at long wavelengths; in size", "refractive index: revPBE+D3, of the electrons alone, at long wavelengths"], "in_general": "Perturbation theory gives the electronic permittivity and, except in most magnets, the Born charges. Where it can't take the ground state's functional, another stands in. Harmonic vibrations give the ions' part. Against measurements, r²SCAN's electronic permittivity was typically 5% off (HSE06's 2%), at worst 31% high or 66% low, and the top frequency 3%. Across 120 crystals, r²SCAN's static permittivity was typically 4% off below 20, and 21% above. Our DFT code gives the electrons' response and force constants. A repeat uses VASP. Our own scripts take slopes where runs give only forces or Berry phases, impose symmetry and sum rules, find the modes, and apply Gonze and Lee's formulas.", "caveats": ["In our tests r²SCAN's ε∞ was 7% above measurement in GaAs, but 29% in Cu₂O, whose band edge has d states."]}, "notes": ["Our DFT code calculated the response to a field and the vibrations at Γ by perturbation theory in revPBE+D3, for the relaxed crystal. The k-mesh may be coarse for the vibrations. It wasn't refined further, since a small error in their forces would change the static permittivity by under 4%."], "caution": "Some of these results are doubtful; see the notes after them.", "values": {"electronic_permittivity": 12.75, "static_permittivity": 15.0, "refractive_index": 3.571, "birefringence": 0.022, "lowest_optical_vibration_at_Γ_in_cm⁻¹": 36, "highest_vibration_at_Γ_without_the_longitudinal_shift_in_cm⁻¹": 398, "highest_vibration_at_Γ_with_the_longitudinal_shift_in_cm⁻¹": 410}, "structure": {"cell": {"a": 5.883, "c": 10.772}, "sites": [["Cd", "4a", 0, 0, 0], ["Si", "4b", 0, 0, 0.5], ["As", "8d", 0.2894, 0.25, 0.125]], "relaxed_in": "revPBE+D3", "starting_structure": "a calculated one from the Materials Project"}, "notes_on_the_results": {"notes": ["Electronic permittivity ε∞, with the ions held: 12.80 in the plane of a and b and 12.65 along c, with a mean of 12.75. Well below the gap and above the vibrations, the mean gives a refractive index of 3.571, and the birefringence is 0.022, with the lower index for a field along c. In revPBE+D3, whose gaps are usually too narrow, the least direct gap is only 0.85 eV, so the index and the figures that follow from it may be too large. In our tests r²SCAN's ε∞ was 7% above measurement in GaAs, but 29% in Cu₂O, whose band edge has d states.", "Born charges in e, as means over directions: Cd +2.11 (principal values +1.73, +2.30 and +2.30), Si +1.95, As −2.03 (principal values −2.23, −2.10 and −1.76).", "Static permittivity, with the ions free and the cell held: 15.3 in the plane of a and b and 14.5 along c, with a mean of 15.0. Of the 2.25 that the ions add to the mean, 0.50 comes from the vibration at 183 cm⁻¹ (kinetic energy 51% As and 40% Cd), 0.49 from that at 398 cm⁻¹ (78% Si and 22% As) and 0.31 from that at 108 cm⁻¹ (57% As, 25% Cd and 19% Si). The lowest vibration that adds 0.1 or more is at 36 cm⁻¹ (60% Cd and 37% As), and adds 0.14. The polar vibrations' mean frequency, weighted by what each adds and taken over inverse squares, is 110 cm⁻¹.", "Optical vibrations at Γ, without the longitudinal shift, in cm⁻¹: 36* (×2), 73, 75*, 108* (×2), 183* (×2), 185, 200, 203* (×2), 204*, 216, 228, 382*, 384* (×2), 391, 398* (×2). Those marked * are infrared-active. The lowest one's kinetic energy is 60% Cd and 37% As, and the highest one's 78% Si and 22% As. With the field that a long polar wave brings, the highest frequency in any direction is 410 cm⁻¹."], "on_the_method": {"caveats": ["In revPBE+D3, whose gaps are usually too narrow, the least direct gap is only 0.85 eV, so the index and the figures that follow from it may be too large."]}}, "run_times": {"this_calculation": ["Our DFT code, revPBE+D3 DFPT Γ-point phonons, permittivity and Born charges with their ground state (8 atoms, 147 k-points, further k-points of its own for the field's response): 41 s on 16 vCPUs (AMD EPYC)."]}}